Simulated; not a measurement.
{"formula": "Tl2HgCl2F2", "space_group": "I4/mmm", "property": "relaxed structure and formation energy", "method": {"name": "r²SCAN+rVV10", "program": "our DFT code"}, "notes": ["A learned potential took the relaxation's first steps, and DFT finished it. No distortion of lower symmetry was looked for, except any that an order of spins or orbitals brings, so the crystal may be unstable against one.", "The values with spin–orbit coupling rest on a further run, with no atom moved. All the others leave it out. In our tests on six compounds, our DFT code and VASP differed by 0.01 eV per atom on average in the coupling's effect on the formation energy.", "The hull is built from a list of measured and predicted phases of these elements, in the same method. Most of those were relaxed by a learned potential and then loosely by DFT, which in a few left the potential's cell as it was.", "Without spin–orbit coupling, which lowers free atoms of Tl, Pb, Bi and Po, the cohesive energy is too high.", "Our list of phases has no other structure of this formula, so none was compared.", "Without spin–orbit coupling, the gap in r²SCAN+rVV10 of a halide of Tl or Pb is typically about 10% too narrow."], "values": {"formation_energy_eV_per_atom": -1.444, "energy_above_hull_meV_per_atom": 11, "cohesive_energy_eV_per_atom": 2.85, "band_gap_eV": 2.26, "gap_is_direct": false, "least_direct_gap_eV": 3.14, "density_g_per_cm3": 7.26, "volume_Å3_per_atom": 23.46, "magnetic_order": "none", "formation_energy_with_spin_orbit_eV_per_atom": -1.383, "band_gap_with_spin_orbit_eV": 2.16, "least_direct_gap_with_spin_orbit_eV": 3.07, "dimensions_of_bonding": 3, "is_polar": false, "nearest_neighbours_Å": {"Hg–F": 2.33, "Hg–Cl": 2.53, "Tl–F": 2.98}, "neighbours": {"Tl": "4 F at 2.98 Å and 5 Cl (1 at 3.17 and 4 at 3.37 Å)", "Hg": "4 F at 2.33 Å and 2 Cl at 2.53 Å", "Cl": "1 Hg at 2.53 Å and 5 Tl (1 at 3.17 and 4 at 3.37 Å)", "F": "2 Hg at 2.33 Å (180° apart) and 4 Tl at 2.98 Å"}, "shortest_distances_of_other_pairs_Å": {"Tl–Tl": 3.71, "Tl–Hg": 3.78}, "lowest_mixture_of_other_formulas": [{"formula": "TlHgCl3", "space_group": "Pnma", "share_of_atoms": 0.357, "formation_energy_eV_per_atom": -1.022, "structure_is_from": "the Materials Project"}, {"formula": "Tl3F5", "space_group": "Pnma", "share_of_atoms": 0.286, "formation_energy_eV_per_atom": -2.031, "structure_is_from": "Alexandria"}, {"formula": "TlF", "space_group": "Pbcm", "share_of_atoms": 0.214, "formation_energy_eV_per_atom": -1.889, "structure_is_from": "the Materials Project"}, {"formula": "HgCl", "space_group": "I4/mmm", "share_of_atoms": 0.143, "formation_energy_eV_per_atom": -0.738, "structure_is_from": "the Materials Project"}], "energy_above_that_mixture_meV_per_atom": 11}, "structure": {"cell": {"a": 4.662, "c": 15.114}, "sites": [["Tl", "4e", 0, 0, 0.3773], ["Hg", "2a", 0, 0, 0], ["Cl", "4e", 0, 0, 0.1677], ["F", "4c", 0, 0.5, 0]], "relaxed_in": "r²SCAN+rVV10", "before_relaxation": {"source": "a calculated one from the Alexandria database", "space_group": "I4/mmm", "cell": {"a": 4.814, "c": 15.538}, "sites": [["Tl", "4e", 0, 0, 0.3768], ["Hg", "2a", 0, 0, 0], ["Cl", "4e", 0, 0, 0.1636], ["F", "4c", 0, 0.5, 0]]}}, "notes_on_the_results": {"notes": ["Through its 5 Cl and 4 F, Tl shares faces with 5 Tl and 4 Hg, edges with 4 Tl, and corners with 8 Tl and 1 Hg. Through its 2 Cl and 4 F, Hg shares faces with 8 Tl, and corners with 2 Tl and 4 Hg (Hg–F–Hg 180°).", "The formation energy is relative to hcp Tl, solid Hg, Cl₂ molecules and F₂ molecules.", "No moments survive from a start with parallel spins.", "The band gap is indirect, from the zone-boundary point k = (0.5, 0, 0.5) to the zone-boundary point k = (0, 0, 1). The least direct gap lies at a point near k = (0.15, 0.08, 1). Here k is in the reciprocal axes of the conventional cell."], "on_the_method": {"known_error": "On compounds with a large volume per atom in our tests, it missed measured formation enthalpies by 0.06 eV per atom and volumes by 1.7% on average. Its competing phases and elements may have used any of our builds. Put on one zero, their energies agreed within 0.13 meV per atom in nine of ten, but about one magnetic run in fifty ended in another state."}}, "run_times": {"relaxation_and_ground_state": ["The learned potential PET-MAD, first guess at the structure, which DFT may not use (7 atoms): 14 s on 4 vCPUs (AMD EPYC).", "Our DFT code, r²SCAN+rVV10 single point, 2 runs (7 atoms): 3 s (36 k-points) and 7 s (75 k-points, spin-polarised) on 4 vCPUs.", "Our DFT code, r²SCAN+rVV10 relaxation (7 atoms, 75 k-points, 7 steps): 9 s on 4 vCPUs (AMD EPYC).", "Our DFT code, r²SCAN+rVV10 relaxation (7 atoms, 243 k-points, 2 steps): 7 s on 16 vCPUs (Intel Xeon).", "Our DFT code, r²SCAN+rVV10 single point with band energies, 3 runs (7 atoms, 75 k-points): from 5 s (bands at 23 k-points) to 11 s (bands at 56 k-points) on 4 vCPUs (AMD EPYC), summing to 21 s.", "Our DFT code, r²SCAN+rVV10+SOC single point with band energies (7 atoms, 36 k-points, bands at 10 k-points): 6 s on 4 vCPUs (AMD EPYC).", "Together these used 5.9 vCPU-minutes."]}}